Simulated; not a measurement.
{"reaction": "In(NEtMe)3 → InH(NEtMe)2 + MeN=CHMe", "what": "β-Hydride elimination from NEtMe in tris(ethylmethylamido)indium, in the gas", "ligands": {"NEtMe": "ethylmethylamido"}, "about": "Each species is calculated as one uncharged molecule in vacuum, in its lowest form found, whatever its form in a real solid, liquid or vapour. Molecules are chosen to fill series, and some have never been made.", "series": ["β-Hydride elimination from NEtMe in M(NEtMe)3, in the gas", "β-Hydride elimination from X in InX3, in the gas", "β-Hydride elimination from NEtMe in In(NEtMe)Z2, in the gas"], "method": {"program": "The DFT code, in Gaussian basis sets, with all electrons and scalar relativity (X2C).", "structures": "Shapes, conformers and spins were searched with the learned potential OrbMol-v2. The lowest few of each spin were then relaxed in PBE0-D3(BJ), which also gave the harmonic vibrations. That used x2c-TZVPPall on C and H, and the energies' basis on other atoms.", "energies": "Single points on those structures, each with a search for lower electronic states, in x2c-TZVPPall (quadruple zeta from K on) with added diffuse functions, and with no counterpoise correction. Open shells are unrestricted, and so is a singlet where that lowers it. Each species has the spin that is lowest in ωB97M-V, which is the main method. ωB97M(2) is a double hybrid.", "CCSD(T)": "On restricted Hartree–Fock orbitals, in x2c-TZVPPall, plus MP2's change on going to x2c-QZVPPall with added diffuse functions. Hf to Hg instead have cc-pwCVTZ-PP and cc-pwCVQZ-PP, with core potentials. The valence is correlated, with any shells just under it, and the rest is frozen. It isn't extrapolated to a complete basis.", "thermal_terms": "An ideal gas at 1 bar, of rigid rotors with PBE0-D3(BJ)'s unscaled harmonic vibrations. The entropy of modes under about 100 cm⁻¹ is damped by Grimme's formula. Only one conformer counts, so entropies and free energies of floppy molecules are rough. All the methods share these terms, and the spin–orbit shift.", "charges_and_bond_orders": "Intrinsic charges and spin populations come from the DFT code's own form of intrinsic atomic orbitals, and bond orders are Wiberg–Mayer indices in similar orbitals.", "spin_orbit_coupling": "Its shift is that of self-consistent two-component PBE0, in a triple-zeta basis with spin–orbit core potentials on heavy atoms. A light degenerate radical has its first-order lowering instead, and a free F, Cl or Br atom has its hydride's shift plus that lowering (an atom's from the DFT code's built-in PBE atom)."}, "check_against_measurements": "This kind of step is unchecked, as the check had no such case. On 16 measured enthalpies of reductive elimination (of H2, CH4, SiH4 or a halogen, mostly from groups 13 and 14), ωB97M-V is off by a mean of 11 kJ/mol (3.7%), and passes the marks that were set beforehand.", "check_of_the_search": "Of 139 random reactions that were searched again, with 2.5 times the effort and other random starts, 0 of 263 species and 2 of 32 saddles came out over 4 kJ/mol lower. The largest fall in a barrier was 41 kJ/mol (13%). The reaction enthalpies moved by a mean of 0.1 kJ/mol (0.04%). That leaves out 1 whose repeat hadn't ended.", "products_less_reactants": {"enthalpy_at_298_K_kJ_per_mol": {"ωB97M-V": 67.2, "PBE0-D3(BJ)": 73.2, "r²SCAN-D4": 67.3, "ωB97M(2)": 69.9, "CCSD(T)": 69.8}, "agreement": "The 5 values agree on its sign. They span 6 kJ/mol, or 9% of ωB97M-V's.", "its_parts_kJ_per_mol": {"ωB97M-V electronic energy": 84.9, "spin–orbit shift": -0.1, "PBE0-D3(BJ) zero-point energy": -18.4, "heating to 298 K": 0.7}, "PBE0-D3(BJ)_entropy_at_298_K_J_per_mol_K": 186, "ωB97M-V_Gibbs_energy_at_1_bar_kJ_per_mol": {"298 K": 12, "500 K": -28, "700 K": -68}, "D3(BJ)_dispersion's_part_of_PBE0's_value_kJ_per_mol": 22.3}, "barrier": {"path": "One step, in the reactant's spin, in which a hydrogen moves from the ligand's β carbon to the centre, through a four-membered ring. No other mechanism was searched, and one may be faster.", "search": "It's the lowest found in 48 tries with the learned potential OrbMol-v2, refined in PBE0-D3(BJ). Only the potential's own saddle, which lies close by, was followed downhill to both sides.", "check_against_measurements": "This reaction counts as unchecked, as the check had too few cases like it. A check on 9 measured activation energies (of β-hydride elimination from alkyls of B, Al and Ga, and of the decay of SiH4, Si2H6 and GeH4) missed its marks, as only 5 gave a saddle in PBE0. With ωB97M-V added for such saddles, 9 of the same cases give one, and ωB97M-V is off by a mean of 10 kJ/mol (6.3%), and most on Si2H6, whose saddle lies under its products. Its changes between like molecules are 83% off, and too few are clear for a verdict.", "from_the_separate_reactants_to_the_saddle_without_tunnelling": {"enthalpy_at_298_K_kJ_per_mol": {"ωB97M-V": 137.7, "PBE0-D3(BJ)": 134.5, "r²SCAN-D4": 120.5, "ωB97M(2)": 139.7, "CCSD(T)": 138.8}, "agreement": "The 5 values agree on its sign. They span 19 kJ/mol, or 14% of ωB97M-V's.", "its_parts_kJ_per_mol": {"ωB97M-V electronic energy": 155.4, "spin–orbit shift": 0.1, "PBE0-D3(BJ) zero-point energy": -16.7, "heating to 298 K": -1.0}, "PBE0-D3(BJ)_entropy_at_298_K_J_per_mol_K": -8, "ωB97M-V_Gibbs_energy_at_1_bar_kJ_per_mol": {"298 K": 140, "500 K": 142, "700 K": 143}, "D3(BJ)_dispersion's_part_of_PBE0's_value_kJ_per_mol": -2.5}, "saddle_in_PBE0-D3(BJ)": {"imaginary_wavenumber_cm⁻¹": 800, "breaking": [{"bond": "C–H", "length_Å": 1.62, "order": 0.34}, {"bond": "In–N", "length_Å": 2.26, "order": 0.45}], "forming": [{"bond": "In–H", "length_Å": 1.918, "order": 0.45}], "moving_hydrogen's_intrinsic_charge_e": -0.15, "centre's_intrinsic_charge_e": 0.95, "atoms_Å": "In 0.000 0.000 0.000; C 1.230 1.753 2.306; C 2.307 1.427 1.293; N 1.968 0.291 0.472; C 2.989 -0.010 -0.496; H 0.993 0.879 2.918; H 1.548 2.557 2.971; H 0.307 2.092 1.819; H 3.243 1.204 1.828; H 2.518 2.327 0.687; H 3.937 -0.243 0.010; H 2.712 -0.879 -1.096; H 3.201 0.819 -1.194; C -0.556 -2.564 1.821; C -1.521 -1.445 2.148; N -1.672 -0.513 1.058; C -2.588 0.556 1.373; H -0.509 -3.292 2.632; H -0.861 -3.083 0.910; H 0.463 -2.183 1.677; H -1.195 -0.944 3.079; H -2.507 -1.877 2.376; H -2.666 1.255 0.537; H -3.592 0.153 1.566; H -2.299 1.134 2.268; C -2.166 -0.267 -2.368; C -0.854 0.455 -2.325; N -0.718 1.515 -1.516; C 0.348 2.426 -1.890; H -2.067 -1.229 -2.870; H -2.870 0.356 -2.927; H -2.567 -0.427 -1.366; H 0.019 -0.783 -1.751; H -0.301 0.450 -3.272; H 0.358 3.274 -1.204; H 1.346 1.964 -1.857; H 0.199 2.817 -2.902"}}, "rates": {"method": "Transition-state theory for this one path, with no tunnelling or recrossing. It's capped where the step or its reverse would outrun the collisions of hard spheres 5 Å across. It's the forward rate alone, in the high-pressure limit, so a small molecule at a reactor's pressure can be far slower, and a surface far faster. The rates aren't checked against measurements, and an error of 10 kJ/mol changes one 8-fold at 300 °C. The methods share their entropies, whose error can be tenfold too, and isn't in the spread.", "200 °C": {"log10_of_the_rate_per_s": {"ωB97M-V": -2.6, "PBE0-D3(BJ)": -2.2, "r²SCAN-D4": -0.7, "ωB97M(2)": -2.8, "CCSD(T)": -2.7}, "spread_across_methods_in_powers_of_ten": 2.1, "in_ωB97M-V": {"set_by": "the saddle", "ΔH_kJ_per_mol": 138, "log10_of_the_prefactor_of_exp(−ΔH/RT)_per_s": 12.6}}, "300 °C": {"log10_of_the_rate_per_s": {"ωB97M-V": 0.1, "PBE0-D3(BJ)": 0.4, "r²SCAN-D4": 1.7, "ωB97M(2)": 0.0, "CCSD(T)": 0.0}, "spread_across_methods_in_powers_of_ten": 1.8, "in_ωB97M-V": {"set_by": "the saddle", "ΔH_kJ_per_mol": 138, "log10_of_the_prefactor_of_exp(−ΔH/RT)_per_s": 12.7}}, "400 °C": {"log10_of_the_rate_per_s": {"ωB97M-V": 2.1, "PBE0-D3(BJ)": 2.3, "r²SCAN-D4": 3.4, "ωB97M(2)": 1.9, "CCSD(T)": 2.0}, "spread_across_methods_in_powers_of_ten": 1.5, "in_ωB97M-V": {"set_by": "the saddle", "ΔH_kJ_per_mol": 138, "log10_of_the_prefactor_of_exp(−ΔH/RT)_per_s": 12.8}}}, "species": [{"species": "In(NEtMe)3", "name": "tris(ethylmethylamido)indium", "formula": "C9H24InN3", "spin": "singlet", "starts_relaxed": {"by the learned potential": 48, "by DFT, until clearly higher": 2}, "in_PBE0-D3(BJ)": {"bonds_to_the_centre": [{"ligand": "NEtMe", "count": 3, "distances_Å": {"In–N": 2.034}, "bond_order": 0.88, "relaxed_force_constant_N_per_m": 250, "ligand's_intrinsic_charge_e": -0.34}], "angles_degrees": {"N–In–N": [109, 120, 131]}, "centre's_charge_e": {"intrinsic": 1.01, "Bader": 1.6}, "dipole_moment_D": 0.89, "highest_filled_level_eV": -5.5, "orbital_gap_eV": 4.99, "zero_point_energy_kJ_per_mol": 863.5, "entropy_at_298_K_J_per_mol_K": 602, "strongest_harmonic_infrared_bands_[cm⁻¹,km/mol]": [[1066, 176], [1261, 176], [2914, 344], [2949, 400], [2975, 297]], "atoms_Å": "In 0.000 0.000 0.000; C 0.794 3.248 -0.077; C 1.846 2.401 0.607; N 1.346 1.120 1.035; C 2.205 0.473 1.995; H -0.036 3.447 0.605; H 1.212 4.205 -0.395; H 0.389 2.753 -0.964; H 2.208 2.942 1.494; H 2.727 2.302 -0.054; H 2.314 1.084 2.903; H 1.795 -0.494 2.295; H 3.221 0.292 1.608; C -0.879 -3.130 -0.538; C -1.464 -2.597 0.752; N -0.782 -1.423 1.226; C -1.134 -1.072 2.578; H -1.409 -4.024 -0.870; H -0.951 -2.395 -1.346; H 0.174 -3.386 -0.404; H -1.386 -3.379 1.524; H -2.549 -2.426 0.620; H -0.589 -0.184 2.904; H -2.209 -0.863 2.703; H -0.885 -1.887 3.273; C -2.780 -0.047 -1.779; C -1.544 -0.040 -2.653; N -0.376 0.428 -1.954; C 0.736 0.691 -2.831; H -3.652 -0.390 -2.337; H -2.987 0.957 -1.402; H -2.662 -0.715 -0.920; H -1.398 -1.045 -3.091; H -1.720 0.627 -3.510; H 1.589 1.087 -2.273; H 1.085 -0.201 -3.375; H 0.466 1.441 -3.589"}}, {"species": "InH(NEtMe)2", "name": "bis(ethylmethylamido)hydridoindium", "formula": "C6H17InN2", "spin": "singlet", "starts_relaxed": {"by the learned potential": 36, "by DFT, until clearly higher": 4}, "in_PBE0-D3(BJ)": {"bonds_to_the_centre": [{"ligand": "H", "count": 1, "distances_Å": {"In–H": 1.705}, "bond_order": 0.92, "relaxed_force_constant_N_per_m": 200, "ligand's_intrinsic_charge_e": -0.16}, {"ligand": "NEtMe", "count": 2, "distances_Å": {"In–N": 2.026}, "bond_order": 0.92, "relaxed_force_constant_N_per_m": 281, "ligand's_intrinsic_charge_e": -0.34}], "angles_degrees": {"H–In–N": [117, 128], "N–In–N": [115]}, "centre's_charge_e": {"intrinsic": 0.82, "Bader": 1.41}, "dipole_moment_D": 0.43, "highest_filled_level_eV": -5.56, "orbital_gap_eV": 4.85, "zero_point_energy_kJ_per_mol": 592.3, "entropy_at_298_K_J_per_mol_K": 494, "strongest_harmonic_infrared_bands_[cm⁻¹,km/mol]": [[473, 153], [1859, 133], [2940, 101], [2956, 338], [2964, 118]], "atoms_Å": "In 0.000 0.000 0.000; H 1.266 0.374 -1.079; C -3.396 1.644 1.512; C -2.995 0.689 0.394; N -1.743 1.002 -0.248; C -1.804 2.159 -1.104; H -3.501 2.666 1.145; H -2.643 1.650 2.304; H -4.352 1.349 1.951; H -3.796 0.680 -0.363; H -2.952 -0.329 0.791; H -2.611 2.063 -1.846; H -1.978 3.097 -0.559; H -0.869 2.282 -1.656; C 1.995 -2.479 0.574; C 0.963 -2.407 1.675; N 0.020 -1.329 1.525; C -0.941 -1.310 2.597; H 2.598 -1.569 0.530; H 1.525 -2.622 -0.404; H 2.672 -3.318 0.739; H 1.483 -2.314 2.644; H 0.425 -3.368 1.722; H -0.443 -1.254 3.577; H -1.603 -0.447 2.525; H -1.569 -2.214 2.610"}}, {"species": "MeN=CHMe", "name": "N-methylethanimine", "formula": "C3H7N", "smiles": "CC=NC", "spin": "singlet"}], "run_times": ["search over shapes, conformers and spins, with the learned potential OrbMol-v2, 3 runs (11 to 37 atoms): 27 to 558 s each on 4 vCPUs (AMD EPYC).", "PBE0-D3(BJ) relaxations and vibrations, in the DFT code, 2 runs (26 to 37 atoms): 353 to 539 s each on 16 vCPUs (AMD EPYC).", "single points in four functionals, with PBE0's charges and bond orders, in the DFT code, 3 runs (26 to 37 atoms): 110 to 324 s each on 16 vCPUs (AMD EPYC).", "PBE0-D3(BJ) relaxations and vibrations, in the DFT code (11 atoms): 15 s on 4 vCPUs (AMD EPYC).", "single points in four functionals, with PBE0's charges and bond orders, in the DFT code (11 atoms): 34 s on 4 vCPUs (AMD EPYC).", "PBE0 single points without and with spin–orbit coupling, in the DFT code, 2 runs (37 atoms): 35 s each on 16 vCPUs (AMD EPYC).", "CCSD(T) in a triple-zeta basis, and MP2 in a quadruple-zeta one, in the DFT code, 3 runs (26 to 37 atoms): 35 to 74 s each on one H200.", "PBE0 single points without and with spin–orbit coupling, in the DFT code (26 atoms): 27 s on 8 vCPUs (AMD EPYC).", "PBE0 single points without and with spin–orbit coupling, in the DFT code (11 atoms): 4 s on 4 vCPUs (AMD EPYC).", "CCSD(T) in a triple-zeta basis, and MP2 in a quadruple-zeta one, in the DFT code (11 atoms): 12 s on 8 vCPUs (AMD EPYC).", "search for the saddle point, with the learned potential OrbMol-v2 (37 atoms): 1,644 s on 4 vCPUs (AMD EPYC).", "PBE0-D3(BJ) saddle search and vibrations, in the DFT code (37 atoms): 359 s on 16 vCPUs (AMD EPYC)."]}